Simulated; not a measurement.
{"property": "migration barrier, by several methods", "host": "HfO2", "host_structure": "monoclinic", "defect": "interstitial H", "charge": -1, "unpaired_electrons": 0, "definition": "The highest point of the lowest path that was found on which the guest can travel without end in at least one direction, counted from the defect's lowest form (a form is a relaxed local minimum), at a fixed charge and spin. As for diffusion in equilibrium, the path needn't pass through that form, though a guest that starts there has to get out of it first. The guest may take a host atom's site while that atom stays beside it (within 3.3 Å for the lowest form, unless the path has a lower one, and about 4.7 Å on the way, or 0.3 Å more in the larger cell). It leaves out the energy to form the defect, and any trapping at others. That path is r²SCAN's, for travel within the (1 0 0) plane. A rough first look in r²SCAN tried the charges +1 and −1. This one was taken as the lowest of those over part of the gap. It needn't be the stable one at a given Fermi level.", "in_every_method": "The structures are r²SCAN's, in fixed supercells on the host's r²SCAN lattice, and the other methods' values are at those. A method shares the doubts of those that it builds on. There is no zero-point, thermal or spin–orbit term, and the two functionals have no added dispersion term. The values are for supercells with no spin polarisation, and a state with opposite moments on two parts of the defect can be lower. A charged cell has a uniform background, and no correction, which would nearly cancel in a barrier.", "check_against_measurements": "The only measured barriers of interstitials in oxides were of H, Li and He in TiO₂, SnO₂ and In₂O₃. The methods agreed far better with each other than with those. The search can miss a lower form or path, which no later method would mend, and a measured barrier can include trapping or be along a harder direction.", "methods": [{"method": "r²SCAN", "program": "dft", "how": "Plane-wave PAW DFT, on the host's r²SCAN lattice, with the supercell fixed and all atoms free. Forms were relaxed from many starts and joined by climbing-image elastic bands, in r²SCAN at 420 eV, in 96 sites with one mean-value k-point. The search then went on from its low forms and hops in 240 sites with the Γ point. In all it took 70 relaxations and 36 bands in r²SCAN. r²SCAN's barrier is from single points on the deciding structures, at 520 eV with one mean-value k-point. Those runs were made earlier, and aren't among the times below.", "known_error": "It missed 5 measured barriers in oxides by 0.42 eV on average (at worst 1.16 too low).", "doubts": ["Some of these results are doubtful; see the notes after them."], "barrier_eV": 1.63, "notes_on_the_results": {"doubts": ["The r²SCAN search in the smaller supercell gave a path whose top lies 0.5 eV above this path's highest saddle in that same cell. The larger one's search is lighter, so a still lower path is likelier than usual."]}}, {"method": "HSE06", "program": "dft", "how": "r²SCAN's value, plus the change from r²SCAN to HSE06 in self-consistent single points, in 96 sites at 520 eV with one mean-value k-point.", "known_error": "It missed 5 measured barriers in oxides by 0.44 eV on average (at worst 1.17 too low).", "barrier_eV": 1.62}, {"method": "RPA+ on r²SCAN's orbitals", "program": "dft", "how": "r²SCAN's value, plus the change from r²SCAN to exact exchange with random-phase correlation and a local short-range correction, evaluated once on r²SCAN's orbitals. That is for the whole cell of 96 sites at 500 eV, without the cores' correlation, at the one k-point (½, ½, 0).", "known_error": "It missed 5 measured barriers in oxides by 0.47 eV on average (at worst 1.16 too low). Another k-point moved its change by up to 0.24 eV in a test with a small gap, and by 0.03 or less in four others.", "barrier_eV": 1.66, "each_run_with_its_scf": ["82.8 minutes on 60 vCPUs, with 38 GiB", "29.7 minutes on 60 vCPUs, with 38 GiB"]}, {"method": "RPA+ on HSE06's orbitals", "program": "dft", "how": "HSE06's value, plus the change from HSE06 to exact exchange with random-phase correlation and a local short-range correction, evaluated once on HSE06's orbitals. That is for the whole cell of 96 sites at 500 eV, without the cores' correlation, at the one k-point (½, ½, 0).", "known_error": "It missed 5 measured barriers in oxides by 0.47 eV on average (at worst 1.16 too low). Other k-points moved its change by up to 0.05 eV in five hops in Si and Ge.", "barrier_eV": 1.67, "each_run_with_its_scf": ["89.5 minutes on 60 vCPUs, with 62 GiB", "86.2 minutes on 60 vCPUs, with 62 GiB"]}, {"method": "CCSD(T) embedded in RPA+", "program": "dft", "how": "The value in RPA+ on HSE06's orbitals, plus the change when coupled cluster with singles, doubles and perturbative triples replaces it for a region around the defect, in the same cell and at the same k-point. It keeps about 8 to 11 virtual natural orbitals for each occupied one, with an MP2 correction for more. The rest of the crystal stays in RPA+.", "known_error": "It missed 5 measured barriers in oxides by 0.46 eV on average (at worst 1.13 too low). A larger region or more virtual orbitals moved it by up to 0.03 eV in five simple closed-shell hops.", "why_null": "It wasn't run, since a region of whole shells, with all the nearest neighbours of the atoms that change, would have over about 48 occupied orbitals, the limit that was set for these machines' memory.", "barrier_eV": null}], "structures": {"about": "r²SCAN's places in the smaller cell, in Å, of the atoms near the change, at the minimum and then at the saddle, where like atoms are paired by nearness. The saddle needn't lie beside the minimum, so the arrows needn't show a single hop, and an atom's periodic image may be nearer to the guest than the place that is shown.", "unit_cell_ang": [[5.114, 0.0, 0.0], [0.0, 5.182, 0.0], [-0.871, 0.0, 5.223]], "supercell_ang": [[-1.741, 0.0, 10.446], [9.357, 0.0, 5.223], [-0.871, 10.363, 5.223]], "atoms": ["H 0.00 0.00 0.00 → -1.69 1.44 -0.17", "Hf -2.38 2.53 -1.61 → -2.26 2.48 -1.56", "Hf 0.05 1.92 0.51 → -0.03 2.05 0.47", "O -1.32 0.76 1.51 → -1.02 0.44 1.36", "Hf 0.51 -0.09 -1.90 → 0.57 -0.09 -2.07", "O -3.46 0.95 -0.39 → -3.63 0.86 -0.37", "O -0.58 1.59 -1.46 → -0.32 1.68 -1.68", "O -1.64 3.14 0.28 → -1.45 3.51 0.18", "O 1.87 1.01 -0.42 → 1.66 0.93 -0.39", "O 1.25 -1.66 -0.63 → 1.16 -1.57 -0.61", "Hf 2.27 -0.52 0.99 → 2.28 -0.51 1.04", "Hf -2.83 -0.52 1.05 → -2.82 -0.53 1.03", "O -1.64 -2.02 0.34 → -1.65 -2.05 0.33", "O 0.70 -1.65 2.00 → 0.73 -1.67 2.02", "O 1.19 0.97 2.20 → 1.23 1.00 2.23", "O -1.21 -1.15 -2.24 → -1.21 -1.10 -2.25", "O -3.97 3.61 -0.62 → -3.91 3.59 -0.62", "O -3.03 1.03 -2.99 → -2.99 1.04 -2.98", "Hf 0.09 -3.12 0.59 → 0.08 -3.12 0.59", "Hf -0.38 -0.08 3.22 → -0.34 -0.10 3.23", "O -3.94 1.03 2.25 → -3.88 1.03 2.23"]}, "run_times": ["r²SCAN single point, in the DFT code, 2 runs (97 atoms): 17 to 20 s each on 16 vCPUs (AMD EPYC).", "HSE06 single point, in the DFT code, 2 runs (97 atoms): 87 to 103 s each on 16 vCPUs (AMD EPYC, Intel Xeon).", "RPA+ single point on r²SCAN's orbitals, in the DFT code, 2 runs (97 atoms): 1,780 to 4,972 s each on 60 vCPUs (AMD EPYC, Intel Xeon).", "RPA+ single point on HSE06's orbitals, in the DFT code, 2 runs (97 atoms): 5,177 to 5,374 s each on 60 vCPUs (Intel Xeon)."]}